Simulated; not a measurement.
{"formula": "ZrO", "space_group": "P-62m", "property": "shifts of the vibrations at Γ with pressure", "method": {"name": "harmonic modes at Γ, from force constants by perturbation theory in r²SCAN, in cells with 2% less and more volume, with the shape and atoms relaxed", "program": "The DFT code, with our own scripts for the modes and their slopes", "known_error": "In our only test on a metal, Sb, the slope was nearly twice the measured one, while in 14 insulators without moments, half of 62 measured slopes, all under 10 cm⁻¹ per GPa, were met within 0.4."}, "notes": ["A Grüneisen parameter is −d ln ν/d ln V, and a slope is that times the frequency over the bulk modulus, both at zero pressure and 0 K.", "In our tests, two codes' Grüneisen parameters differed by up to 0.15 for lines above 170 cm⁻¹, and mostly by up to 0.4 for those from 90 to 150, and none under 90 was compared.", "The k-points can move a metal's low modes far: in our tests a denser mesh raised one by half in one metal, and made a large imaginary one real in another."], "caution": "Some of these results are doubtful; see the notes after them.", "structure": {"cell": {"a": 5.285, "c": 3.192}, "sites": [["Zr", "1a", 0, 0, 0], ["Zr", "2d", "1/3", "2/3", 0.5], ["O", "3f", 0.4057, 0, 0]], "relaxed_in": "r²SCAN", "starting_structure": "a calculated one from the Materials Cloud three-dimensional crystals database, as copied in the data set Massive Atomic Diversity"}, "values": {"highest_mode_slope_cm-1_per_GPa": 4.8, "highest_mode_gruneisen_parameter": 1.92, "least_gruneisen_parameter_of_modes_from_50_cm-1": 1.0, "modes": [{"frequency_cm-1": 190, "symmetry": "A2″", "allowed_in": "infrared", "gruneisen_parameter": 1.0, "slope_cm-1_per_GPa": 0.9, "kinetic_energy_and_motion": "Zr 99%"}, {"frequency_cm-1": 232, "symmetry": "A1″", "allowed_in": "neither Raman nor infrared", "gruneisen_parameter": 2.03, "slope_cm-1_per_GPa": 2.2, "kinetic_energy_and_motion": "Zr 100%"}, {"frequency_cm-1": 239, "symmetry": "E′", "allowed_in": "Raman and infrared", "gruneisen_parameter": 1.24, "slope_cm-1_per_GPa": 1.4, "kinetic_energy_and_motion": "Zr 98%"}, {"frequency_cm-1": 277, "symmetry": "E′", "allowed_in": "Raman and infrared", "gruneisen_parameter": 1.48, "slope_cm-1_per_GPa": 1.9, "kinetic_energy_and_motion": "Zr 100%"}, {"frequency_cm-1": 405, "symmetry": "E′", "allowed_in": "Raman and infrared", "gruneisen_parameter": 2.34, "slope_cm-1_per_GPa": 4.5, "kinetic_energy_and_motion": "O 89%; stretches Zr–O"}, {"frequency_cm-1": 447, "symmetry": "A1′", "allowed_in": "Raman", "gruneisen_parameter": 1.02, "slope_cm-1_per_GPa": 2.2, "kinetic_energy_and_motion": "O 100%"}, {"frequency_cm-1": 447, "symmetry": "E″", "allowed_in": "Raman", "gruneisen_parameter": 1.96, "slope_cm-1_per_GPa": 4.2, "kinetic_energy_and_motion": "O 100%; stretches Zr–O"}, {"frequency_cm-1": 495, "symmetry": "E′", "allowed_in": "Raman and infrared", "gruneisen_parameter": 1.33, "slope_cm-1_per_GPa": 3.1, "kinetic_energy_and_motion": "O 94%"}, {"frequency_cm-1": 507, "symmetry": "A2″", "allowed_in": "infrared", "gruneisen_parameter": 1.9, "slope_cm-1_per_GPa": 4.6, "kinetic_energy_and_motion": "O 84%, Zr 16%; stretches Zr–O"}, {"frequency_cm-1": 529, "symmetry": "A2′", "allowed_in": "neither Raman nor infrared", "gruneisen_parameter": 1.92, "slope_cm-1_per_GPa": 4.8, "kinetic_energy_and_motion": "O 100%; stretches Zr–O"}], "bulk_modulus_GPa": 210, "percent_change_of_axes_for_1_percent_of_volume": {"a": 0.37, "c": 0.27}}, "ground_state": {"method": "r²SCAN", "program": "dft", "energy_above_hull_meV_per_atom": 0, "magnetic_order": "none"}, "notes_on_the_results": {"notes": ["If it's really a metal, free electrons largely hide the infrared lines.", "A separate calculation of its harmonic spectrum, by frozen waves, found no imaginary mode at its own wavevectors.", "The remaining notes are on the crystal's structure and ground state.", "The ground state's bands, in r²SCAN, touch or overlap only slightly, and that functional can close a real gap."]}, "run_times": {"this_property": ["r²SCAN relaxation in a fixed cell, 5 runs (6 atoms, 1,600 k-points): from 4 s (1 step) to 20 s (3 steps) on 16 vCPUs, summing to 55 s.", "r²SCAN DFPT Γ-point phonons with their ground state, 3 runs (6 atoms, 1,600 k-points): 2.5 to 3.1 min each on 16 vCPUs (AMD EPYC), summing to 8.4 min.", "Together these used 2.5 vCPU-hours."]}}